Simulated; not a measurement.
{"film": "amorphous Ga₂O₃", "defect": "one added F", "series": "Added F atoms in amorphous Ga₂O₃, from site to site", "method": "Plane-wave PAW DFT in our DFT code, at the one k-point (¼, ¼, ¼) and at the film's own fixed lattice. r²SCAN found the structures, with the middle of a smooth cutoff at 330 eV in the searches and then at 540 eV. HSE06, DD-PBE0 and HISS are single points at those structures, at 510 eV. DD-PBE0 has 1/ε∞ = 0.307 of exact exchange, by the film's calculated ε∞, and HISS is a double range-separated hybrid. An even number of electrons was relaxed without spin, and then tested for a lower magnetic state in r²SCAN, but not in the hybrids. \"HSE06, relaxed\" is no single point, but has each structure converged again in HSE06. At each charge DFT relaxed starting structures about the site. Where a first round of those gave a form of the wanted sort, with an even number of electrons, a learned potential proposed more. The lowest form of that sort was taken, which needn't be the lowest in the cell. Where hops were searched, it then settled, step by step, into any lower minimum that it reaches with its charge kept, either over less than 0.2 eV or, if that minimum is no hop away, by a way no higher than its lowest hop. The film wasn't annealed about it. Only the ion F⁻ was searched, between the film's atoms or in the place of an O that it pushes out. The first starts lay within about 3.5 Å of the chosen O, and were followed wherever they relaxed to. A formation energy has the Fermi level at the same method's conduction edge, counts F from ½F₂ at rest, and has Kumagai and Oba's correction for a charge's images. The edges are from a 2×2×2 mesh through Γ. Electrons that spread over more than a quarter of the atoms are the band's, and give no value. Atoms' charges and spins, lengths and harmonic wavenumbers are r²SCAN's, the last with all but the defect's own atoms held. A free energy adds the ideal gases, those atoms' modes and an O₂'s spin states, less the chosen O's three modes for each O of the film that those atoms include or replace, and no other change in the film's vibrations or edges. To see whether the glass itself had relaxed, each of r²SCAN's forms was undone and relaxed, which can miss a gain. A form one hop away wasn't, and may include one. It's the end of a hop that was recorded, and others may end lower. In, Ga and Zn count as bonded to O, F or N within 2.65, 2.35 and 2.5 Å, and to Cl within 0.35 more. Two anions are bonded within 2.1 Å, or 2.3 with Cl. A metal's count of O leaves out an added O₂. Its bond to O is broken or made if it passes that length by 0.15 Å on both sides. Coordinates are in Å from the middle of the defect's anions, or from the O that has most of a lone hole, as are a form's distances to the chosen site and to other forms. The film's change leaves out any atom that is added or taken out, with its bonds.", "film's_making": "The film is modelled by 8 cubic, periodic and stoichiometric cells of 180 atoms, with no surface and no hydrogen of their own. A learned potential cooled each from a melt, at 10 K/ps from 1,900 to 700 K, at no pressure. r²SCAN relaxed the cells to zero pressure, though a cube keeps a shear stress of about 1 GPa, and aged them: it put a vacancy (neutral, and +2) or a proton at each O, or a hydride beside each metal atom, relaxed, undid that and relaxed again, and kept any form that was over 0.04 eV lower with no O–O or metal–metal bond. A wider search can still find lower ones. A sputtered or ALD film isn't made so, and its structure may differ.", "known_errors": "At 30 sites of ten such defects in three compositions, r²SCAN's search was repeated with up to twice the starts and other random shakes. Of their 55 forms, 51 kept their energy within 0.05 eV. The other four differed by 0.3 to 0.5 eV (20 to 35% of r²SCAN's mean gap), two each way, so a search can miss a lower form. In cells four times as large, relaxed again in r²SCAN at the lower cutoff and with no new search, 55 formation energies moved by 0.13 eV, and 39 levels by 0.12 (root mean squares; both about 9% of that gap). Those of charged added O, of two holes and of two trapped electrons moved by up to 0.5. At the same structures, 16 r²SCAN levels differed in VASP by 0.04 eV, and 47 formation energies by 0.08 (root mean squares; 3 and 6% of that gap).", "lab_check": "No energy or level of this defect in an amorphous film was compared with a measurement, so those and their trends with composition are unchecked. In crystals, the enthalpies of making ZnF₂ and GaF₃ from their metals' oxides and F₂, with O₂ given off, were compared with measured ones, at 298 K and with r²SCAN's harmonic modes. HSE06's were 2.5% off (0.05 eV for each F; a root mean square), within our bar of 0.2 eV, r²SCAN's and DD-PBE0's 3%, and HISS's 6%. HSE06's gap of amorphous InGaZnO₄ is 21% under measured ones, and DD-PBE0's and HISS's are 8 to 9% over.", "cell": {"atoms": "Ga72 O108", "side_Å": 12.96, "film's_density_g/cm³": 5.26}, "site": "cell 8, site 156, an O that was chosen at random, apart from its cell's others", "cell's_gap_eV": {"r²SCAN": 2.52, "HSE06": 3.67, "DD-PBE0": 4.97, "HISS": 4.71, "HSE06, relaxed": 3.71}, "calculated_static_permittivity_in_the_correction": 11.1, "charges": [{"charge": "−1", "starting_structures": "45", "it_is": "a fluoride ion", "its_anions": [{"atom": "F", "its_metals_(and_how_many_O_each_has)": "Ga at 1.92 Å (4 O), Ga at 1.92 Å (4 O)", "Bader_charge_e": -0.78}], "from_the_chosen_site_Å": 3.32, "film's_change": {"furthest_move": "O by 1.14 Å", "move_over_0.5_Å": "1 O", "bonds_broken": "2 Ga–O", "bonds_made": "2 Ga–O"}, "atoms_within_3.5_Å_xyz": "F 0.00 0.00 0.00; Ga -1.06 -0.95 1.29; Ga -0.35 1.49 -1.16; O 1.42 1.26 -1.61; O -2.46 0.07 0.52; O 0.60 -1.43 2.09; O -1.74 0.74 -2.12; Ga 2.43 -0.30 -1.95; O 0.23 -3.13 -0.15; O -0.49 3.11 -0.34; O 1.16 1.46 2.61; O 2.42 -1.83 -1.07; Ga -3.02 -0.25 -1.18; O -1.82 -0.34 2.91; O -2.08 -2.55 1.08", "its_own_atoms'_wavenumbers_cm⁻¹": [493, 337, 113], "formation_energy_eV": {"r²SCAN": -3.6, "HSE06": -3.62, "DD-PBE0": -4.24, "HISS": -4.25, "HSE06, relaxed": -3.64}, "of_which_the_images'_correction_in_r²SCAN_eV": 0.1, "to_add_for_a_free_energy_eV": {"against": "1 bar of F₂", "100 °C": 0.32, "250 °C": 0.44}}], "note_on_the_runs": "A run of rough relaxations has up to four, with the time of all and the steps of the longest.", "run_times": ["rough r²SCAN relaxations of a search, in our DFT code, 13 runs (180 to 181 atoms): 132 to 1,767 s each on 4 vCPUs (AMD EPYC, Intel Xeon).", "relaxations with a learned potential, and not DFT (181 atoms): 6 s on one shared H100.", "r²SCAN relaxation and single point, in our DFT code, 2 runs (180 to 181 atoms): 259 to 269 s each on 8 vCPUs (AMD EPYC).", "single points in HSE06, DD-PBE0, HISS, with the search for lower states, in our DFT code (181 atoms): 55 s on one H100.", "HSE06 relaxation and single point, in our DFT code (181 atoms): 24 s on one H100.", "r²SCAN force constants by finite differences, in our DFT code, 2 runs (180 to 181 atoms): 308 to 314 s each on 8 vCPUs (AMD EPYC, Intel Xeon).", "the molecule F₂ in each method, with its modes, in our DFT code (2 atoms): 117 s on 8 vCPUs (AMD EPYC).", "rough r²SCAN relaxations of a search, in our DFT code (180 atoms): 46 s on 8 vCPUs (AMD EPYC).", "single points in HSE06, DD-PBE0, HISS, with the search for lower states, in our DFT code (180 atoms): 50 s on one H200.", "HSE06 relaxation and single point, in our DFT code (180 atoms): 30 s on one H200.", "single points in r²SCAN, HSE06, DD-PBE0, HISS, with the search for lower states, in our DFT code (180 atoms): 123 s on one H200.", "single points in HSE06, with the search for lower states, in our DFT code (180 atoms): 40 s on one H200."]}